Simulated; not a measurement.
{"formula": "Cd3SnBr8", "space_group": "R-3m", "property": "Bader charges", "method": {"name": "r²SCAN+rVV10, with Bader's analysis of the density", "program": "our DFT code", "known_error": "In our tests on over 100 crystals, our DFT code's and VASP's mean charges of an element differed by 0.01 e in the median, and by about 0.3 e at most, in perchlorates, where our DFT code's match a calculation with all the electrons."}, "notes": ["A Bader charge is not an oxidation state: in a salt it's usually smaller, and in an alloy it also counts how the atoms share the space.", "Our own script averages the atoms' charges, and gives any maximum of the density on a bond between two like atoms of a non-metal or metalloid to those atoms.", "The values leave out spin–orbit coupling.", "The remaining notes are on the crystal's structure and ground state.", "The gap of a halide in r²SCAN+rVV10 is typically 25 to 35% too narrow, by our tests."], "values": {"mean_charges_e": {"Cd": 1.08, "Sn": 1.18, "Br": -0.55}, "mean_basin_volumes_Å3": {"Cd": 17.2, "Sn": 22.6, "Br": 35.6}}, "structure": {"cell": {"a": 8.138, "c": 18.921}, "sites": [["Cd", "9d", 0.5, 0, 0.5], ["Sn", "3b", 0, 0, 0.5], ["Br", "6c", 0, 0, 0.2486], ["Br", "18h", 0.1572, 0.8428, 0.0822]], "relaxed_in": "r²SCAN+rVV10", "starting_structure": "a calculated one from the Alexandria database"}, "ground_state": {"method": "r²SCAN+rVV10", "program": "our DFT code", "energy_above_hull_meV_per_atom": 26, "magnetic_order": "none"}, "notes_on_the_results": {"notes": ["The remaining notes are on the crystal's structure and ground state.", "The crystal's relaxation began in space group C2/m with 12 atoms in the primitive cell, and ended within 0.03 Å of the higher symmetry of space group R-3m."]}, "run_times": {"this_property": ["Our DFT code, r²SCAN+rVV10 single point with Bader charges (12 atoms, 5×5×5 k-mesh): 36 s on 4 vCPUs (Intel Xeon)."]}}